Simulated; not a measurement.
{"material": "amorphous SiO₂/largely crystalline HfO₂ with an oxide layer of 75% Sn and 25% Na", "family": "dipole layers between amorphous silica and largely crystalline hafnia", "design": {"dopant": "Na", "codopant": "Sn", "share": 75}, "added_cations_1e14_per_cm2": {"Na": 1.81, "Sn": 5.44}, "method": "Learned potentials made this structure. NEP89 quenched the two films, and PET-MAD relaxed them, and then, with every mass set to 25 u, melted the middle of the stack at 5000 K, held it at 3200 K for 4.5 ps, cooled it to 1400 K in 9 ps and then to 100 K, and relaxed it. r²SCAN at 500 eV (PAW, Γ point, dipole correction) then relaxed it for up to 12 steps, towards 0.12 eV/Å. Atoms tagged 0 stayed where the potentials put them, and those tagged 2 moved as one body. The undoped stacks' and crystalline oxides' values were calculated beforehand in the DFT code, with the same PAW files. A threshold shift is the vacuum step of a blank, which is the same stack with a layer of HfO₂, less this stack's.", "check_against_measurements": "This method missed its check: for six elements, differences between mean shifts were 0.32 V off, where 0.25 was allowed and predicting no change gives 0.44. That supports a large change's direction, and not its size. The other quantities are unchecked. No measured shift was compared for Na. No measured shift was compared for Sn.", "limits": "There is no silicon channel, gate metal or fixed charge, and the layer was put at the interface by hand. The potentials have no explicit long-range electrostatics. PET-MAD's energies favour large dipoles more than r²SCAN's do, so it probably exaggerates differences between layers. The slab's free faces can set its gap. The melt's height is fixed by an assumed volume for each oxide, which the added thickness mostly repeats.", "note": "This is one small glass. Its step scatters from glass to glass by 0.6 to 1.2 V, depending on the layer, so only the mean of many is a prediction. A state's shares are as the DFT code divides it among the atoms, and another division would give other shares.", "zero_of_the_shifts": "The blank only adds HfO₂ to HfO₂, which should shift nothing, yet its vacuum step lies 0.26 ± 0.05 V from that of the stack with no layer, for an unknown cause. So the zero of these shifts is unsure by about that much, and those from the blank were mostly more negative than the measured ones.", "threshold_shift_of_all_cells_V": {"mean": -0.454, "standard_error": 0.077, "cells": 123, "mean_from_the_stack_with_no_layer": -0.196}, "r2SCAN": {"vacuum_step_hafnia_less_silica_eV": -1.064, "slab_gap_eV": 2.471, "highest_filled_state_shares": {"Si": 0.05, "O": 0.94, "Hf": 0.0, "Sn": 0.0, "Na": 0.01}, "lowest_empty_state_shares": {"Si": 0.03, "O": 0.6, "Hf": 0.03, "Sn": 0.32, "Na": 0.02}, "threshold_shift_V": -0.552, "largest_force_left_eV_per_angstrom": 0.119, "dopants": {"Na": {"effective_coordination_number": 3.83, "oxygen_bond_angstrom": 2.339, "share_of_its_oxygens_on_Si": 0.62, "share_of_its_oxygens_on_Hf": 0.0}, "Sn": {"effective_coordination_number": 5.0, "oxygen_bond_angstrom": 2.03, "share_of_its_oxygens_on_Si": 0.27, "share_of_its_oxygens_on_Hf": 0.5}}, "Si_O_Si_bridges": 45, "oxygens_on_one_Si": 6, "O_O_bonds": 0}, "structure_from_the_learned_potentials": {"cell_angstrom": [10.5, 10.5, 29.0], "elements": "Si O Si O O O O O O Si O O O O Si Si O Si O Si O O O O Si O Si Si O O Si O O Si Si Si O O O Si O Si O O O Si Si Si Si O O O O O O O O O O O Si Si O O Si O O Si O O O O Hf O O O O O O O O O O O Hf Hf Hf O Hf O O O O O Hf Hf O O Hf O Hf O O O Hf O O O O Hf Hf O O Hf O O O O Hf Hf O O Hf Hf O O Hf O O Hf O O O Hf Hf O O O Hf O Hf O Hf O O O Sn O Na O O O O Sn O O Sn Sn O O O Sn O Sn Na", "tags": "111010101100101011100001100001100000100110101101111001101110001000011100111121222112111212221112212122221211222122212111211211122111122112212222111111111111111111111", "positions_angstrom": [[4.706, 9.791, 11.432], [10.356, 0.934, 10.099], [1.32, 8.473, 10.639], [9.895, 1.526, 6.116], [7.086, 2.64, 12.672], [2.95, 8.216, 5.394], [4.109, 0.628, 10.799], [3.954, 6.67, 8.819], [8.82, 10.326, 12.073], [10.342, 0.323, 11.586], [7.539, 0.433, 5.348], [5.524, 9.154, 5.319], [1.38, 7.166, 11.586], [8.316, 4.594, 7.76], [7.567, 9.527, 11.373], [4.426, 3.384, 8.642], [0.91, 9.619, 11.7], [7.198, 4.63, 8.906], [3.562, 2.468, 12.69], [0.412, 2.685, 6.659], [1.203, 8.597, 7.306], [1.874, 0.763, 8.284], [1.94, 2.366, 6.243], [10.091, 5.845, 13.946], [8.029, 6.432, 10.939], [10.326, 4.081, 6.094], [7.068, 9.426, 5.79], [8.041, 10.284, 8.389], [0.317, 2.795, 8.288], [5.037, 8.727, 10.212], [3.538, 2.148, 11.175], [9.375, 7.399, 7.34], [2.1, 6.208, 6.889], [9.219, 7.242, 5.722], [4.06, 9.236, 6.049], [2.875, 1.327, 7.094], [0.106, 1.37, 12.736], [3.12, 4.274, 8.314], [8.546, 5.795, 5.397], [10.404, 4.452, 13.227], [6.204, 9.949, 12.112], [1.636, 7.568, 6.116], [7.552, 3.603, 10.141], [5.764, 4.244, 8.289], [10.395, 3.292, 14.352], [7.639, 3.853, 11.735], [8.265, 1.59, 6.225], [4.007, 8.281, 9.054], [0.721, 5.817, 10.92], [4.511, 3.086, 10.218], [7.562, 10.101, 9.879], [0.289, 7.352, 5.189], [3.415, 0.221, 6.05], [7.286, 5.418, 12.002], [2.584, 8.746, 9.714], [9.588, 9.929, 8.053], [7.273, 6.146, 9.53], [5.233, 8.458, 14.936], [7.898, 7.953, 11.432], [7.849, 1.303, 7.804], [10.303, 8.498, 8.103], [2.657, 5.803, 8.363], [1.431, 5.755, 9.465], [7.112, 9.356, 7.422], [8.732, 4.411, 6.216], [4.313, 8.902, 7.6], [8.168, 8.371, 5.188], [1.044, 1.737, 9.3], [2.051, 2.284, 10.418], [0.036, 8.236, 9.67], [4.19, 2.051, 7.74], [7.878, 3.098, 5.723], [4.292, 9.85, 18.569], [0.826, 0.939, 15.857], [0.789, 6.426, 19.872], [7.658, 9.411, 16.65], [0.798, 4.293, 23.811], [10.002, 8.917, 18.423], [4.299, 4.293, 23.811], [0.799, 9.542, 23.812], [9.551, 1.884, 21.802], [4.268, 0.641, 20.195], [3.916, 0.749, 15.219], [7.799, 9.541, 23.811], [6.534, 7.907, 16.222], [9.303, 7.317, 19.544], [5.982, 7.216, 19.624], [4.3, 9.542, 23.811], [2.767, 7.106, 19.649], [6.05, 9.859, 21.992], [6.048, 1.886, 21.802], [9.55, 9.859, 21.991], [2.432, 8.556, 18.194], [8.376, 1.585, 15.268], [4.526, 4.326, 17.956], [2.549, 8.391, 23.382], [4.296, 7.102, 23.749], [5.383, 8.249, 17.874], [9.55, 3.142, 23.384], [6.291, 3.225, 17.909], [4.3, 5.727, 22.281], [7.802, 4.292, 23.812], [7.802, 7.1, 23.752], [4.301, 1.852, 23.758], [9.675, 2.396, 19.819], [2.549, 4.611, 21.993], [7.454, 6.434, 15.335], [7.661, 8.556, 19.599], [9.55, 4.606, 21.989], [6.05, 3.142, 23.385], [9.55, 8.391, 23.383], [7.93, 0.768, 20.152], [0.8, 7.1, 23.756], [4.301, 0.48, 22.286], [2.544, 7.137, 21.798], [4.402, 5.945, 20.182], [0.8, 1.851, 23.757], [2.94, 0.866, 17.97], [7.768, 4.617, 18.344], [0.948, 4.817, 18.22], [2.551, 1.889, 21.803], [4.282, 8.486, 20.056], [8.201, 10.151, 18.36], [2.55, 3.144, 23.386], [0.748, 0.864, 20.184], [4.228, 3.083, 19.465], [2.494, 1.829, 19.745], [6.051, 4.609, 21.993], [6.05, 7.135, 21.8], [6.131, 1.985, 19.605], [6.091, 0.363, 18.364], [1.256, 3.354, 19.699], [9.289, 1.491, 18.021], [7.801, 0.477, 22.284], [0.799, 5.729, 22.282], [8.959, 4.237, 16.578], [9.68, 4.321, 19.049], [7.8, 1.85, 23.754], [0.801, 0.479, 22.285], [7.708, 5.992, 20.13], [7.802, 5.726, 22.282], [9.553, 7.134, 21.8], [6.05, 8.392, 23.381], [2.551, 9.863, 21.994], [1.158, 3.284, 16.949], [9.599, 5.992, 10.801], [9.343, 6.218, 15.831], [8.628, 6.543, 17.836], [0.513, 8.008, 13.624], [9.21, 3.746, 12.258], [1.015, 4.686, 12.046], [0.647, 6.346, 16.92], [9.892, 8.167, 15.555], [0.873, 8.445, 16.842], [2.073, 8.63, 15.218], [3.84, 3.373, 16.369], [8.876, 1.972, 13.464], [2.556, 1.839, 16.208], [3.682, 9.198, 12.535], [6.008, 5.793, 18.04], [7.729, 3.239, 19.928], [9.925, 2.39, 16.267], [2.85, 5.553, 18.278], [3.657, 9.464, 14.481], [5.092, 2.588, 14.208]]}, "structure_after_r2SCAN": {"cell_angstrom": [10.5, 10.5, 29.0], "elements": "Si O Si O O O O O O Si O O O O Si Si O Si O Si O O O O Si O Si Si O O Si O O Si Si Si O O O Si O Si O O O Si Si Si Si O O O O O O O O O O O Si Si O O Si O O Si O O O O Hf O O O O O O O O O O O Hf Hf Hf O Hf O O O O O Hf Hf O O Hf O Hf O O O Hf O O O O Hf Hf O O Hf O O O O Hf Hf O O Hf Hf O O Hf O O Hf O O O Hf Hf O O O Hf O Hf O Hf O O O Sn O Na O O O O Sn O O Sn Sn O O O Sn O Sn Na", "tags": "111010101100101011100001100001100000100110101101111001101110001000011100111121222112111212221112212122221211222122212111211211122111122112212222111111111111111111111", "positions_angstrom": [[4.754, 9.806, 11.438], [10.351, 0.971, 10.122], [1.332, 8.529, 10.618], [9.895, 1.526, 6.116], [7.298, 2.661, 12.752], [2.95, 8.216, 5.394], [4.099, 0.6, 10.766], [3.954, 6.67, 8.819], [8.9, 10.233, 12.059], [10.358, 0.331, 11.605], [7.539, 0.433, 5.348], [5.524, 9.154, 5.319], [1.415, 7.225, 11.57], [8.316, 4.594, 7.76], [7.612, 9.54, 11.37], [4.426, 3.384, 8.642], [1.019, 9.707, 11.667], [7.214, 4.609, 8.93], [3.627, 2.438, 12.676], [0.412, 2.685, 6.659], [1.203, 8.597, 7.306], [1.874, 0.763, 8.284], [1.94, 2.366, 6.243], [10.519, 5.944, 14.075], [8.041, 6.441, 10.948], [10.326, 4.081, 6.094], [7.068, 9.426, 5.79], [8.041, 10.284, 8.389], [0.317, 2.795, 8.288], [5.033, 8.705, 10.237], [3.557, 2.124, 11.16], [9.375, 7.399, 7.34], [2.1, 6.208, 6.889], [9.219, 7.242, 5.722], [4.06, 9.236, 6.049], [2.875, 1.327, 7.094], [0.13, 1.373, 12.761], [3.12, 4.274, 8.314], [8.546, 5.795, 5.397], [10.67, 4.558, 13.304], [6.253, 10.022, 12.079], [1.636, 7.568, 6.116], [7.662, 3.629, 10.199], [5.764, 4.244, 8.289], [10.763, 3.35, 14.37], [7.8, 3.889, 11.801], [8.265, 1.59, 6.225], [4.015, 8.28, 9.057], [0.75, 5.877, 10.912], [4.526, 3.071, 10.211], [7.575, 10.108, 9.876], [0.289, 7.352, 5.189], [3.415, 0.221, 6.05], [7.345, 5.429, 12.042], [2.591, 8.763, 9.682], [9.588, 9.929, 8.053], [7.279, 6.125, 9.549], [5.864, 8.881, 14.944], [7.842, 7.951, 11.418], [7.849, 1.303, 7.804], [10.303, 8.498, 8.103], [2.657, 5.803, 8.363], [1.424, 5.796, 9.444], [7.112, 9.356, 7.422], [8.732, 4.411, 6.216], [4.313, 8.902, 7.6], [8.168, 8.371, 5.188], [1.044, 1.739, 9.305], [2.069, 2.28, 10.414], [0.035, 8.266, 9.677], [4.19, 2.051, 7.74], [7.878, 3.098, 5.723], [4.972, 9.938, 18.737], [1.384, 1.077, 16.04], [1.458, 6.526, 20.042], [8.361, 9.636, 16.776], [1.489, 4.424, 24.0], [10.676, 9.026, 18.594], [4.991, 4.424, 24.0], [1.49, 9.673, 24.001], [10.242, 2.015, 21.991], [4.95, 0.718, 20.37], [4.37, 1.012, 15.232], [8.491, 9.672, 24.0], [7.139, 8.259, 16.249], [9.987, 7.435, 19.745], [6.677, 7.322, 19.792], [4.992, 9.673, 24.0], [3.437, 7.2, 19.832], [6.742, 9.99, 22.181], [6.739, 2.017, 21.991], [10.242, 9.99, 22.18], [3.096, 8.635, 18.375], [8.824, 1.741, 15.492], [5.188, 4.422, 18.224], [3.24, 8.522, 23.571], [4.988, 7.233, 23.938], [6.087, 8.361, 17.969], [10.242, 3.273, 23.573], [6.945, 3.311, 18.129], [4.991, 5.858, 22.47], [8.493, 4.423, 24.001], [8.493, 7.231, 23.941], [4.992, 1.983, 23.948], [10.351, 2.476, 19.979], [3.241, 4.742, 22.182], [8.025, 6.681, 15.552], [8.334, 8.665, 19.757], [10.242, 4.737, 22.178], [6.741, 3.272, 23.574], [10.242, 8.522, 23.572], [8.641, 0.884, 20.326], [1.491, 7.231, 23.945], [4.992, 0.611, 22.475], [3.235, 7.268, 21.987], [5.079, 6.055, 20.372], [1.492, 1.982, 23.946], [3.604, 0.959, 18.127], [8.434, 4.71, 18.55], [1.599, 4.938, 18.337], [3.243, 2.02, 21.993], [4.989, 8.577, 20.192], [8.876, 10.267, 18.538], [3.241, 3.274, 23.575], [1.429, 0.957, 20.375], [4.913, 3.172, 19.721], [3.186, 1.895, 19.936], [6.742, 4.74, 22.183], [6.742, 7.266, 21.989], [6.811, 2.087, 19.801], [6.772, 0.454, 18.568], [1.983, 3.405, 19.705], [9.937, 1.617, 18.165], [8.492, 0.608, 22.473], [1.491, 5.86, 22.471], [9.518, 4.369, 16.72], [10.367, 4.389, 19.209], [8.491, 1.981, 23.943], [1.493, 0.61, 22.474], [8.41, 6.114, 20.326], [8.493, 5.857, 22.471], [10.244, 7.265, 21.989], [6.741, 8.523, 23.571], [3.242, 9.994, 22.184], [1.706, 3.5, 16.934], [9.624, 6.026, 10.831], [9.922, 6.377, 16.016], [9.352, 6.615, 18.05], [1.198, 8.091, 13.76], [9.34, 3.901, 12.457], [1.136, 4.737, 11.998], [1.308, 6.456, 17.025], [10.548, 8.284, 15.705], [1.52, 8.535, 17.019], [2.74, 8.746, 15.435], [4.428, 3.486, 16.655], [9.096, 2.152, 13.657], [3.104, 1.995, 16.431], [3.832, 9.257, 12.658], [6.677, 5.858, 18.316], [8.414, 3.341, 20.129], [10.475, 2.525, 16.369], [3.501, 5.653, 18.475], [4.165, 9.705, 14.552], [5.258, 2.794, 14.07]]}, "run_times": ["melt and quench of 2 cells with the learned potential PET-MAD, 64 runs (165 atoms): 2,116 to 9,102 s each on 4 vCPUs (AMD EPYC, Intel Xeon).", "r²SCAN relaxation, 128 runs (165 atoms): 138 to 1,027 s each on 16 vCPUs (AMD EPYC, Intel Xeon).", "HSE06 single point, 4 runs (165 atoms): 750 to 912 s each on 16 vCPUs (Intel Xeon)."]}